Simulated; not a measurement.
{"formula": "KGaSb4", "space_group": "Pnma", "property": "orbital make-up of the electronic states", "method": {"name": "r²SCAN+rVV10, with Löwdin's projections of the states", "program": "our DFT code", "known_error": "In our tests on 61 crystals, our DFT code and VASP agreed within 0.05 eV on a centre and 1 point on a share nine times in ten, but another choice of orbitals often changes a share by 10 to 60% of itself, and typically moves a centre by 0.1 eV, or by 0.3 for an early metal's d and 0.7 for a metal's p."}, "notes": ["Our DFT code projects the states on free atoms' orbitals, made orthogonal by Löwdin's method, and our own script averages over energy, so counts and shares are approximate.", "A shell's centre is the mean energy of the middle 80% of its filled states, over all its element's atoms, and its marks are the means around their 10% and 90% points. Its count includes its share of the bonds, so a formally empty shell has one too.", "Energies are from the valence-band top, and states are counted down to −17 eV. A shell may have gaps between its marks, so its centre is a mean and needn't be a level. Weight in a distant band can pull a mark far out, and the centre too.", "The shares of the highest filled and the lowest empty state are means over any states that are degenerate with them. Those within 0.3 eV can differ, since a flatter band nearby can outweigh that state.", "The rest of the states lies in shells that aren't named, such as most elements' outer s, or in no orbital, as between the atoms. Most metals' empty p shells aren't projected on, so their neighbours' counts and shares take in part of that weight.", "These states are calculated without spin–orbit coupling, which would split Sb 5p.", "The remaining notes are on the crystal's structure and ground state.", "Without spin–orbit coupling, a narrow gap in r²SCAN+rVV10 of a compound of Sb, Te, Hg or Tl can be too wide as well as too narrow."], "structure": {"cell": {"a": 10.384, "b": 4.218, "c": 17.774}, "sites": [["K", "4c", 0.1835, 0.25, 0.0664], ["Ga", "4c", 0.3127, 0.25, 0.8698], ["Sb", "4c", 0.0317, 0.25, 0.5513], ["Sb", "4c", 0.3349, 0.25, 0.4], ["Sb", "4c", 0.382, 0.25, 0.7258], ["Sb", "4c", 0.4349, 0.25, 0.2514]], "relaxed_in": "r²SCAN+rVV10", "starting_structure": "a calculated one from the Materials Project"}, "values": {"filled_shells": {"K 3p": {"electrons_per_atom": 6.0, "centre_eV": -14.76, "lower_mark_eV": -14.8, "upper_mark_eV": -14.7}, "Ga 4s": {"electrons_per_atom": 1.2, "centre_eV": -6.65, "lower_mark_eV": -10.6, "upper_mark_eV": -3.7}, "Ga 4p": {"electrons_per_atom": 2.1, "centre_eV": null, "lower_mark_eV": null, "upper_mark_eV": -0.9}, "Sb 5s": {"electrons_per_atom": 1.7, "centre_eV": -9.01, "lower_mark_eV": -11.4, "upper_mark_eV": -4.4}, "Sb 5p": {"electrons_per_atom": 3.4, "centre_eV": -2.57, "lower_mark_eV": -6.5, "upper_mark_eV": -0.8}}, "shares_within_0.3_eV_of_the_valence_band_top_percent": {"Sb 5p": 84, "Sb 5s": 7, "Ga 4p": 5, "the rest": 4}, "shares_within_0.3_eV_of_the_conduction_band_bottom_percent": {"Sb 5p": 69, "Sb 5s": 16, "Ga 4p": 4, "Ga 4s": 2, "the rest": 9}, "shares_of_the_highest_filled_state_percent": {"Sb 5p": 85, "Sb 5s": 10, "Ga 4p": 1, "the rest": 4}, "shares_of_the_lowest_empty_state_percent": {"Sb 5p": 68, "Sb 5s": 24, "Ga 4p": 2, "Ga 4s": 1, "the rest": 5}}, "ground_state": {"method": "r²SCAN+rVV10", "program": "our DFT code", "energy_above_hull_meV_per_atom": 0, "magnetic_order": "none"}, "notes_on_the_results": {"notes": ["Part of Ga 4p lies far down, among the s bands, which pull its lower mark down to −10.2 eV, and can pull its centre too, which comes out at −3.92 eV, so neither is given as a value.", "The highest energy at which K 3p holds most of the states is −14.70 eV, and the next band begins 2.60 eV above that."]}, "run_times": {"this_property": ["Our DFT code, r²SCAN+rVV10 single point with density of states (24 atoms, 63 k-points, 312-point k-mesh for the density of states): 2.8 min on 16 vCPUs (AMD EPYC)."]}}